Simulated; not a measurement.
{"material": "amorphous Ta₀.₆Sc₀.₄O₂.₁ on 4H-SiC", "family": "amorphous insulators on GaN and silicon carbide", "design": {"channel": "4H-SiC", "host": "Ta", "guest": "Sc", "share": 0.4, "nitrogen": 0}, "what": "one periodic stack of amorphous Ta₀.₆Sc₀.₄O₂.₁ and 4H-SiC(0001), with two interfaces", "formula": "Sc12Ta18C120H24O75Si120", "method": "Quenched from the melt with the learned potential PET-MAD, and partly relaxed in r²SCAN with the channel's inner planes held. The barriers use this stack's line-up, HSE06 edges for the channel, and dielectric-dependent PBE0 edges for the vibrating glass. The channel is two mirrored halves, whose backs are capped with hydrogen and face each other across a gap.", "check_against_measurements": {"summary": "Barriers for holes were compared with 18 photoemission values from three groups, mostly of simple oxides on GaN. A change of insulator within one group's values was 0.63 eV off, against 1.03 eV for predicting no change, but among the metal oxides alone it was hardly better than predicting no change. Barriers for electrons failed the same check (1.6 eV off, no better than no change), and oxynitrides, the interface's own dipole and the other properties are unchecked.", "properties": {"barrier for holes": {"bar": "missed, with an error in a change of 0.63 eV, where 0.5 was allowed and predicting no change gives 1.03", "least_change_taken_as_resolved": "0.65 eV"}}, "failed": {"barrier for electrons": "an error in a change of 1.63 eV, against a bar of 0.50 and 1.60 for predicting no change"}}, "known_limit": "Against 12 measured cases on GaN and SiC, ten of this method's conduction edges were within about 0.8 eV, as often high as low. MgO's was about 3 eV too low, and that of an oxide of Al and Ti 1.5 eV too high. So a change in the barrier for electrons between insulators was no better than predicting none.", "caveats": ["By our own rule, a cell is partly crystallised if its cations' strongest Bragg peak is over half a perfect crystal's. Glassy ones have 0.15 to 0.4 of it, and some lie between.", "The hybrid's gaps of these glasses can miss those of real films by about 2 eV either way. Silica's is 9.9 eV against a measured 8.9 (Afanas'ev and Stesmans, 2000), and MgO's barriers on GaN are 2.3 eV for holes and 0.1 for electrons, against a measured 1.2 and 2.8 (Supardan and colleagues, 2019)."], "quench_ps": 13.8, "partly_crystallised": false, "strongest_bragg_peak_of_the_cations": 0.271, "barriers_ev": {"electrons": 0.599, "holes": 2.15}, "r2scan_gap_at_one_k_point_ev": 2.76, "largest_force_left_ev_angstrom": 0.108, "structure_from_learned_potential": {"lattice_angstrom": [[9.228, 5.328, 0.0], [-9.228, 5.328, 0.0], [0.0, 0.0, 46.483]], "sites_fractional": [["Si", 0.0031, 0.4976, 0.5909], ["Si", 0.1687, 0.8374, 0.5872], ["Si", 0.0019, 0.0032, 0.5894], ["Si", 0.171, 0.3358, 0.5913], ["Si", 0.3396, 0.6727, 0.5893], ["Si", 0.341, 0.1705, 0.5913], ["Si", 0.509, 0.5092, 0.5911], ["Si", 0.6742, 0.8351, 0.5875], ["Si", 0.5031, 0.002, 0.5889], ["Si", 0.6743, 0.3373, 0.5908], ["Si", 0.8392, 0.6685, 0.5899], ["Si", 0.8354, 0.1639, 0.5887], ["C", 0.1693, 0.6675, 0.5766], ["C", 0.3376, 0.0031, 0.5755], ["C", 0.1724, 0.1694, 0.5774], ["C", 0.3388, 0.5043, 0.5773], ["C", 0.5052, 0.8366, 0.5758], ["C", 0.507, 0.3395, 0.5777], ["C", 0.6725, 0.6686, 0.5753], ["C", 0.8368, 0.0015, 0.5745], ["C", 0.6693, 0.1688, 0.5766], ["C", 0.8389, 0.5008, 0.5765], ["C", 0.0025, 0.8366, 0.5758], ["C", 0.0028, 0.3324, 0.5763], ["Si", 0.1666, 0.6661, 0.5355], ["Si", 0.3341, 0.001, 0.5352], ["Si", 0.1678, 0.1674, 0.5362], ["Si", 0.3344, 0.5006, 0.536], ["Si", 0.5005, 0.8337, 0.5351], ["Si", 0.5014, 0.3349, 0.5363], ["Si", 0.6674, 0.6663, 0.5352], ["Si", 0.8341, 0.0004, 0.5347], ["Si", 0.6669, 0.1674, 0.5355], ["Si", 0.834, 0.4997, 0.5358], ["Si", 1.0, 0.8339, 0.5353], ["Si", 0.0005, 0.3331, 0.5357], ["C", 0.1667, 0.5, 0.522], ["C", 0.3333, 0.8333, 0.522], ["C", 0.1667, 1.0, 0.522], ["C", 0.3333, 0.3333, 0.522], ["C", 0.5, 0.6667, 0.522], ["C", 0.5, 0.1667, 0.522], ["C", 0.6667, 0.5, 0.522], ["C", 0.8333, 0.8333, 0.522], ["C", 0.6667, 1.0, 0.522], ["C", 0.8333, 0.3333, 0.522], ["C", 0.0, 0.6667, 0.522], ["C", 0.0, 0.1667, 0.522], ["Si", 0.1667, 0.5, 0.4812], ["Si", 0.3333, 0.8333, 0.4812], ["Si", 0.1667, 1.0, 0.4812], ["Si", 0.3333, 0.3333, 0.4812], ["Si", 0.5, 0.6667, 0.4812], ["Si", 0.5, 0.1667, 0.4812], ["Si", 0.6667, 0.5, 0.4812], ["Si", 0.8333, 0.8333, 0.4812], ["Si", 0.6667, 1.0, 0.4812], ["Si", 0.8333, 0.3333, 0.4812], ["Si", 0.0, 0.6667, 0.4812], ["Si", 0.0, 0.1667, 0.4812], ["C", 0.1667, 0.6667, 0.4677], ["C", 0.3333, 0.0, 0.4677], ["C", 0.1667, 0.1667, 0.4677], ["C", 0.3333, 0.5, 0.4677], ["C", 0.5, 0.8333, 0.4677], ["C", 0.5, 0.3333, 0.4677], ["C", 0.6667, 0.6667, 0.4677], ["C", 0.8333, 0.0, 0.4677], ["C", 0.6667, 0.1667, 0.4677], ["C", 0.8333, 0.5, 0.4677], ["C", 0.0, 0.8333, 0.4677], ["C", 0.0, 0.3333, 0.4677], ["Si", 0.1667, 0.6667, 0.427], ["Si", 0.3333, 0.0, 0.427], ["Si", 0.1667, 0.1667, 0.427], ["Si", 0.3333, 0.5, 0.427], ["Si", 0.5, 0.8333, 0.427], ["Si", 0.5, 0.3333, 0.427], ["Si", 0.6667, 0.6667, 0.427], ["Si", 0.8333, 0.0, 0.427], ["Si", 0.6667, 0.1667, 0.427], ["Si", 0.8333, 0.5, 0.427], ["Si", 0.0, 0.8333, 0.427], ["Si", 0.0, 0.3333, 0.427], ["C", 1.0, 0.5, 0.4136], ["C", 0.1667, 0.8333, 0.4136], ["C", 0.0, 0.0, 0.4136], ["C", 0.1667, 0.3333, 0.4136], ["C", 0.3333, 0.6667, 0.4136], ["C", 0.3333, 0.1667, 0.4136], ["C", 0.5, 0.5, 0.4136], ["C", 0.6667, 0.8333, 0.4136], ["C", 0.5, 1.0, 0.4136], ["C", 0.6667, 0.3333, 0.4136], ["C", 0.8333, 0.6667, 0.4136], ["C", 0.8333, 0.1667, 0.4136], ["Si", 1.0, 0.5, 0.3729], ["Si", 0.1667, 0.8333, 0.3729], ["Si", 0.0, 0.0, 0.3729], ["Si", 0.1667, 0.3333, 0.3729], ["Si", 0.3333, 0.6667, 0.3729], ["Si", 0.3333, 0.1667, 0.3729], ["Si", 0.5, 0.5, 0.3729], ["Si", 0.6667, 0.8333, 0.3729], ["Si", 0.5, 1.0, 0.3729], ["Si", 0.6667, 0.3333, 0.3729], ["Si", 0.8333, 0.6667, 0.3729], ["Si", 0.8333, 0.1667, 0.3729], ["C", 0.1667, 0.6667, 0.3593], ["C", 0.3333, 0.0, 0.3593], ["C", 0.1667, 0.1667, 0.3593], ["C", 0.3333, 0.5, 0.3593], ["C", 0.5, 0.8333, 0.3593], ["C", 0.5, 0.3333, 0.3593], ["C", 0.6667, 0.6667, 0.3593], ["C", 0.8333, 0.0, 0.3593], ["C", 0.6667, 0.1667, 0.3593], ["C", 0.8333, 0.5, 0.3593], ["C", 0.0, 0.8333, 0.3593], ["C", 0.0, 0.3333, 0.3593], ["H", 0.1667, 0.6667, 0.3363], ["H", 0.3333, 0.0, 0.3363], ["H", 0.1667, 0.1667, 0.3363], ["H", 0.3333, 0.5, 0.3363], ["H", 0.5, 0.8333, 0.3363], ["H", 0.5, 0.3333, 0.3363], ["H", 0.6667, 0.6667, 0.3363], ["H", 0.8333, 0.0, 0.3363], ["H", 0.6667, 0.1667, 0.3363], ["H", 0.8333, 0.5, 0.3363], ["H", 0.0, 0.8333, 0.3363], ["H", 0.0, 0.3333, 0.3363], ["Si", 0.9985, 0.5001, 0.0016], ["Si", 0.1703, 0.8428, 0.9993], ["Si", 0.9983, 0.0011, 0.9996], ["Si", 0.1631, 0.3348, 0.9986], ["Si", 0.331, 0.6692, 0.0001], ["Si", 0.3387, 0.1744, 0.001], ["Si", 0.4985, 0.5076, 0.0003], ["Si", 0.6608, 0.8354, 0.9986], ["Si", 0.4967, 0.004, 0.0013], ["Si", 0.6694, 0.3424, 1.0], ["Si", 0.8367, 0.6707, 0.9996], ["Si", 0.8308, 0.1697, 1.0], ["C", 0.1659, 0.672, 0.0127], ["C", 0.3329, 0.0054, 0.0145], ["C", 0.1668, 0.1688, 0.0124], ["C", 0.3302, 0.5019, 0.0134], ["C", 0.4977, 0.8364, 0.0138], ["C", 0.5026, 0.3418, 0.0136], ["C", 0.6688, 0.6721, 0.0125], ["C", 0.8307, 0.001, 0.0125], ["C", 0.6651, 0.172, 0.0133], ["C", 0.8339, 0.505, 0.0142], ["C", 0.0011, 0.8365, 0.0132], ["C", 0.9985, 0.3336, 0.0142], ["Si", 0.1668, 0.668, 0.0539], ["Si", 0.3329, 0.0006, 0.0546], ["Si", 0.1664, 0.1669, 0.0537], ["Si", 0.3324, 0.5, 0.054], ["Si", 0.4998, 0.8337, 0.0542], ["Si", 0.5006, 0.335, 0.0542], ["Si", 0.6674, 0.6679, 0.0537], ["Si", 0.8327, 0.9998, 0.0536], ["Si", 0.6666, 0.1679, 0.0541], ["Si", 0.8331, 0.5009, 0.0545], ["Si", 0.0002, 0.8337, 0.054], ["Si", 0.9999, 0.333, 0.0543], ["C", 0.1667, 0.5, 0.0676], ["C", 0.3333, 0.8333, 0.0676], ["C", 0.1667, 1.0, 0.0676], ["C", 0.3333, 0.3333, 0.0676], ["C", 0.5, 0.6667, 0.0676], ["C", 0.5, 0.1667, 0.0676], ["C", 0.6667, 0.5, 0.0676], ["C", 0.8333, 0.8333, 0.0676], ["C", 0.6667, 1.0, 0.0676], ["C", 0.8333, 0.3333, 0.0676], ["C", 0.0, 0.6667, 0.0676], ["C", 0.0, 0.1667, 0.0676], ["Si", 0.1667, 0.5, 0.1083], ["Si", 0.3333, 0.8333, 0.1083], ["Si", 0.1667, 1.0, 0.1083], ["Si", 0.3333, 0.3333, 0.1083], ["Si", 0.5, 0.6667, 0.1083], ["Si", 0.5, 0.1667, 0.1083], ["Si", 0.6667, 0.5, 0.1083], ["Si", 0.8333, 0.8333, 0.1083], ["Si", 0.6667, 1.0, 0.1083], ["Si", 0.8333, 0.3333, 0.1083], ["Si", 0.0, 0.6667, 0.1083], ["Si", 0.0, 0.1667, 0.1083], ["C", 0.1667, 0.6667, 0.1219], ["C", 0.3333, 0.0, 0.1219], ["C", 0.1667, 0.1667, 0.1219], ["C", 0.3333, 0.5, 0.1219], ["C", 0.5, 0.8333, 0.1219], ["C", 0.5, 0.3333, 0.1219], ["C", 0.6667, 0.6667, 0.1219], ["C", 0.8333, 0.0, 0.1219], ["C", 0.6667, 0.1667, 0.1219], ["C", 0.8333, 0.5, 0.1219], ["C", 0.0, 0.8333, 0.1219], ["C", 0.0, 0.3333, 0.1219], ["Si", 0.1667, 0.6667, 0.1625], ["Si", 0.3333, 0.0, 0.1625], ["Si", 0.1667, 0.1667, 0.1625], ["Si", 0.3333, 0.5, 0.1625], ["Si", 0.5, 0.8333, 0.1625], ["Si", 0.5, 0.3333, 0.1625], ["Si", 0.6667, 0.6667, 0.1625], ["Si", 0.8333, 0.0, 0.1625], ["Si", 0.6667, 0.1667, 0.1625], ["Si", 0.8333, 0.5, 0.1625], ["Si", 0.0, 0.8333, 0.1625], ["Si", 0.0, 0.3333, 0.1625], ["C", 1.0, 0.5, 0.1759], ["C", 0.1667, 0.8333, 0.1759], ["C", 0.0, 0.0, 0.1759], ["C", 0.1667, 0.3333, 0.1759], ["C", 0.3333, 0.6667, 0.1759], ["C", 0.3333, 0.1667, 0.1759], ["C", 0.5, 0.5, 0.1759], ["C", 0.6667, 0.8333, 0.1759], ["C", 0.5, 1.0, 0.1759], ["C", 0.6667, 0.3333, 0.1759], ["C", 0.8333, 0.6667, 0.1759], ["C", 0.8333, 0.1667, 0.1759], ["Si", 1.0, 0.5, 0.2167], ["Si", 0.1667, 0.8333, 0.2167], ["Si", 0.0, 0.0, 0.2167], ["Si", 0.1667, 0.3333, 0.2167], ["Si", 0.3333, 0.6667, 0.2167], ["Si", 0.3333, 0.1667, 0.2167], ["Si", 0.5, 0.5, 0.2167], ["Si", 0.6667, 0.8333, 0.2167], ["Si", 0.5, 1.0, 0.2167], ["Si", 0.6667, 0.3333, 0.2167], ["Si", 0.8333, 0.6667, 0.2167], ["Si", 0.8333, 0.1667, 0.2167], ["C", 0.1667, 0.6667, 0.2302], ["C", 0.3333, 0.0, 0.2302], ["C", 0.1667, 0.1667, 0.2302], ["C", 0.3333, 0.5, 0.2302], ["C", 0.5, 0.8333, 0.2302], ["C", 0.5, 0.3333, 0.2302], ["C", 0.6667, 0.6667, 0.2302], ["C", 0.8333, 0.0, 0.2302], ["C", 0.6667, 0.1667, 0.2302], ["C", 0.8333, 0.5, 0.2302], ["C", 0.0, 0.8333, 0.2302], ["C", 0.0, 0.3333, 0.2302], ["H", 0.1667, 0.6667, 0.2533], ["H", 0.3333, 0.0, 0.2533], ["H", 0.1667, 0.1667, 0.2533], ["H", 0.3333, 0.5, 0.2533], ["H", 0.5, 0.8333, 0.2533], ["H", 0.5, 0.3333, 0.2533], ["H", 0.6667, 0.6667, 0.2533], ["H", 0.8333, 0.0, 0.2533], ["H", 0.6667, 0.1667, 0.2533], ["H", 0.8333, 0.5, 0.2533], ["H", 0.0, 0.8333, 0.2533], ["H", 0.0, 0.3333, 0.2533], ["O", 0.99, 0.9821, 0.9643], ["O", 0.954, 0.42, 0.914], ["Ta", 0.4931, 0.8474, 0.7467], ["O", 0.4902, 0.9933, 0.625], ["O", 0.3755, 0.2198, 0.913], ["O", 0.7453, 0.4383, 0.8413], ["O", 0.4834, 0.0057, 0.9662], ["O", 0.3116, 0.0858, 0.8588], ["Ta", 0.9844, 0.8511, 0.9347], ["O", 0.0779, 0.5766, 0.7366], ["O", 0.3378, 0.6641, 0.8439], ["O", 0.7047, 0.4542, 0.913], ["O", 0.484, 0.1532, 0.7222], ["Ta", 0.3165, 0.8556, 0.6471], ["O", 0.0868, 0.2056, 0.9021], ["O", 0.3767, 0.5841, 0.6751], ["O", 0.9356, 0.9277, 0.679], ["O", 0.8127, 0.1106, 0.9127], ["O", 0.6625, 0.6296, 0.7984], ["O", 0.5549, 0.819, 0.9123], ["O", 0.3336, 0.668, 0.965], ["O", 0.9454, 0.0855, 0.7277], ["O", 0.6811, 0.3694, 0.9646], ["Ta", 0.3209, 0.9755, 0.7216], ["Sc", 0.8114, 0.1623, 0.7152], ["O", 0.0355, 0.4898, 0.8557], ["O", 0.2303, 0.8643, 0.8168], ["O", 0.6724, 0.6603, 0.6766], ["O", 0.9991, 0.6803, 0.9196], ["O", 0.0617, 0.0335, 0.8609], ["Ta", 0.2415, 0.1923, 0.8822], ["O", 0.1927, 0.6917, 0.6692], ["O", 0.8856, 0.3382, 0.8006], ["Sc", 0.6391, 0.0041, 0.936], ["O", 0.2937, 0.5967, 0.907], ["O", 0.3625, 0.1702, 0.6255], ["O", 0.8474, 0.5369, 0.689], ["O", 0.98, 0.004, 0.624], ["O", 0.5524, 0.361, 0.6763], ["Sc", 0.8616, 0.307, 0.6537], ["O", 0.176, 0.8465, 0.623], ["O", 0.6336, 0.8272, 0.9635], ["O", 0.1045, 0.8127, 0.7074], ["O", 0.8393, 0.1757, 0.8543], ["Ta", 0.8683, 0.3485, 0.8401], ["Ta", 0.2865, 0.7222, 0.8106], ["O", 0.4801, 0.0374, 0.9149], ["Ta", 0.9441, 0.4753, 0.768], ["O", 0.1754, 0.3504, 0.6258], ["O", 0.4937, 0.5347, 0.9117], ["O", 0.3704, 0.189, 0.9657], ["O", 0.1481, 0.3264, 0.9641], ["O", 0.6872, 0.3362, 0.627], ["Sc", 0.5085, 0.1917, 0.6545], ["O", 0.5309, 0.54, 0.6265], ["O", 0.6606, 0.0149, 0.7417], ["O", 0.8556, 0.6736, 0.9633], ["O", 0.1612, 0.7892, 0.8742], ["Sc", 0.8968, 0.0545, 0.8823], ["O", 0.4477, 0.783, 0.788], ["O", 0.1948, 0.0583, 0.7283], ["O", 0.8756, 0.8739, 0.9081], ["O", 0.3967, 0.832, 0.7122], ["O", 0.8732, 0.7958, 0.7416], ["Ta", 0.8601, 0.499, 0.9368], ["O", 0.3232, 0.3665, 0.8636], ["Sc", 0.4244, 0.5774, 0.8724], ["O", 0.0056, 0.483, 0.626], ["O", 0.9346, 0.7685, 0.8363], ["Sc", 0.12, 0.6022, 0.8929], ["Sc", 0.1927, 0.5005, 0.6528], ["O", 0.8254, 0.3343, 0.7398], ["Ta", 0.8402, 0.9921, 0.6523], ["O", 0.4969, 0.5218, 0.965], ["Sc", 0.5262, 0.392, 0.9354], ["Ta", 0.5487, 0.693, 0.6562], ["Ta", 0.6984, 0.6477, 0.7574], ["Sc", 0.6498, 0.3449, 0.7116], ["O", 0.5727, 0.7145, 0.7461], ["O", 0.7034, 0.2238, 0.6832], ["O", 0.8197, 0.164, 0.965], ["Ta", 0.4583, 0.6599, 0.9356], ["O", 0.8238, 0.1449, 0.624], ["O", 0.8554, 0.5773, 0.7757], ["O", 0.6228, 0.4782, 0.7391], ["O", 0.1308, 0.5745, 0.7916], ["O", 0.3533, 0.9945, 0.6749], ["Sc", 0.9887, 0.2667, 0.935], ["Ta", 0.1457, 0.9068, 0.8489], ["O", 0.9832, 0.4858, 0.9671], ["O", 0.8416, 0.6631, 0.6242], ["Ta", 0.3443, 0.0387, 0.9377], ["O", 0.1845, 0.8736, 0.9639], ["O", 0.3489, 0.6936, 0.6256], ["Ta", 0.7477, 0.6155, 0.8327], ["O", 0.0306, 0.4335, 0.6825], ["O", 0.1654, 0.9744, 0.9158], ["O", 0.6326, 0.6418, 0.8575], ["Sc", 0.7141, 0.5292, 0.654], ["O", 0.683, 0.8376, 0.6228], ["Ta", 0.0414, 0.612, 0.699], ["O", 0.9019, 0.157, 0.6747], ["O", 0.3512, 0.917, 0.7577], ["O", 0.646, 0.8923, 0.6706], ["Ta", 0.9982, 0.9535, 0.7175]]}, "structure_after_r2scan": {"lattice_angstrom": [[9.228, 5.328, 0.0], [-9.228, 5.328, 0.0], [0.0, 0.0, 46.483]], "sites_fractional": [["Si", 0.0002, 0.4942, 0.5908], ["Si", 0.1659, 0.8346, 0.5869], ["Si", 0.0003, 0.0008, 0.5891], ["Si", 0.1686, 0.3327, 0.5908], ["Si", 0.3369, 0.6695, 0.5888], ["Si", 0.3376, 0.1677, 0.5909], ["Si", 0.5063, 0.5064, 0.5907], ["Si", 0.672, 0.8326, 0.5876], ["Si", 0.4997, 0.9985, 0.5889], ["Si", 0.6713, 0.3337, 0.5906], ["Si", 0.8363, 0.6654, 0.5898], ["Si", 0.8333, 0.1614, 0.5887], ["C", 0.1669, 0.6651, 0.5766], ["C", 0.3351, 0.0004, 0.5754], ["C", 0.1701, 0.1671, 0.5771], ["C", 0.3365, 0.5018, 0.5771], ["C", 0.5034, 0.8341, 0.5759], ["C", 0.5044, 0.3369, 0.5776], ["C", 0.6704, 0.6666, 0.5753], ["C", 0.8348, 0.9991, 0.5746], ["C", 0.6668, 0.1656, 0.5767], ["C", 0.8365, 0.4983, 0.5765], ["C", 0.0001, 0.8339, 0.5758], ["C", 0.0007, 0.3299, 0.5762], ["Si", 0.1661, 0.6655, 0.5355], ["Si", 0.3337, 0.0006, 0.5352], ["Si", 0.1673, 0.1668, 0.536], ["Si", 0.3341, 0.5002, 0.5359], ["Si", 0.5004, 0.8334, 0.5352], ["Si", 0.501, 0.3345, 0.5362], ["Si", 0.6672, 0.6661, 0.5352], ["Si", 0.8338, 1.0, 0.5348], ["Si", 0.6665, 0.1667, 0.5356], ["Si", 0.8337, 0.4992, 0.5358], ["Si", 0.9995, 0.8334, 0.5352], ["Si", 0.9999, 0.3325, 0.5357], ["C", 0.1667, 0.5, 0.522], ["C", 0.3333, 0.8333, 0.522], ["C", 0.1667, 1.0, 0.522], ["C", 0.3333, 0.3333, 0.522], ["C", 0.5, 0.6667, 0.522], ["C", 0.5, 0.1667, 0.522], ["C", 0.6667, 0.5, 0.522], ["C", 0.8333, 0.8333, 0.522], ["C", 0.6667, 1.0, 0.522], ["C", 0.8333, 0.3333, 0.522], ["C", 0.0, 0.6667, 0.522], ["C", 0.0, 0.1667, 0.522], ["Si", 0.1667, 0.5, 0.4812], ["Si", 0.3333, 0.8333, 0.4812], ["Si", 0.1667, 1.0, 0.4812], ["Si", 0.3333, 0.3333, 0.4812], ["Si", 0.5, 0.6667, 0.4812], ["Si", 0.5, 0.1667, 0.4812], ["Si", 0.6667, 0.5, 0.4812], ["Si", 0.8333, 0.8333, 0.4812], ["Si", 0.6667, 1.0, 0.4812], ["Si", 0.8333, 0.3333, 0.4812], ["Si", 0.0, 0.6667, 0.4812], ["Si", 0.0, 0.1667, 0.4812], ["C", 0.1667, 0.6667, 0.4677], ["C", 0.3333, 0.0, 0.4677], ["C", 0.1667, 0.1667, 0.4677], ["C", 0.3333, 0.5, 0.4677], ["C", 0.5, 0.8333, 0.4677], ["C", 0.5, 0.3333, 0.4677], ["C", 0.6667, 0.6667, 0.4677], ["C", 0.8333, 0.0, 0.4677], ["C", 0.6667, 0.1667, 0.4677], ["C", 0.8333, 0.5, 0.4677], ["C", 0.0, 0.8333, 0.4677], ["C", 0.0, 0.3333, 0.4677], ["Si", 0.1667, 0.6667, 0.427], ["Si", 0.3333, 0.0, 0.427], ["Si", 0.1667, 0.1667, 0.427], ["Si", 0.3333, 0.5, 0.427], ["Si", 0.5, 0.8333, 0.427], ["Si", 0.5, 0.3333, 0.427], ["Si", 0.6667, 0.6667, 0.427], ["Si", 0.8333, 0.0, 0.427], ["Si", 0.6667, 0.1667, 0.427], ["Si", 0.8333, 0.5, 0.427], ["Si", 0.0, 0.8333, 0.427], ["Si", 0.0, 0.3333, 0.427], ["C", 1.0, 0.5, 0.4136], ["C", 0.1667, 0.8333, 0.4136], ["C", 0.0, 0.0, 0.4136], ["C", 0.1667, 0.3333, 0.4136], ["C", 0.3333, 0.6667, 0.4136], ["C", 0.3333, 0.1667, 0.4136], ["C", 0.5, 0.5, 0.4136], ["C", 0.6667, 0.8333, 0.4136], ["C", 0.5, 1.0, 0.4136], ["C", 0.6667, 0.3333, 0.4136], ["C", 0.8333, 0.6667, 0.4136], ["C", 0.8333, 0.1667, 0.4136], ["Si", 1.0, 0.5, 0.3729], ["Si", 0.1667, 0.8333, 0.3729], ["Si", 0.0, 0.0, 0.3729], ["Si", 0.1667, 0.3333, 0.3729], ["Si", 0.3333, 0.6667, 0.3729], ["Si", 0.3333, 0.1667, 0.3729], ["Si", 0.5, 0.5, 0.3729], ["Si", 0.6667, 0.8333, 0.3729], ["Si", 0.5, 1.0, 0.3729], ["Si", 0.6667, 0.3333, 0.3729], ["Si", 0.8333, 0.6667, 0.3729], ["Si", 0.8333, 0.1667, 0.3729], ["C", 0.1667, 0.6667, 0.3593], ["C", 0.3333, 0.0, 0.3593], ["C", 0.1667, 0.1667, 0.3593], ["C", 0.3333, 0.5, 0.3593], ["C", 0.5, 0.8333, 0.3593], ["C", 0.5, 0.3333, 0.3593], ["C", 0.6667, 0.6667, 0.3593], ["C", 0.8333, 0.0, 0.3593], ["C", 0.6667, 0.1667, 0.3593], ["C", 0.8333, 0.5, 0.3593], ["C", 0.0, 0.8333, 0.3593], ["C", 0.0, 0.3333, 0.3593], ["H", 0.1667, 0.6667, 0.3363], ["H", 0.3333, 0.0, 0.3363], ["H", 0.1667, 0.1667, 0.3363], ["H", 0.3333, 0.5, 0.3363], ["H", 0.5, 0.8333, 0.3363], ["H", 0.5, 0.3333, 0.3363], ["H", 0.6667, 0.6667, 0.3363], ["H", 0.8333, 0.0, 0.3363], ["H", 0.6667, 0.1667, 0.3363], ["H", 0.8333, 0.5, 0.3363], ["H", 0.0, 0.8333, 0.3363], ["H", 0.0, 0.3333, 0.3363], ["Si", 0.9963, 0.4964, 0.0018], ["Si", 0.1675, 0.8368, 0.9997], ["Si", 0.996, 0.9959, 0.9993], ["Si", 0.1607, 0.3303, 0.9983], ["Si", 0.3291, 0.6652, 0.0001], ["Si", 0.3361, 0.169, 0.0005], ["Si", 0.4965, 0.5026, 0.0004], ["Si", 0.6586, 0.8306, 0.9988], ["Si", 0.4955, 0.0006, 0.0014], ["Si", 0.6671, 0.3372, 0.0006], ["Si", 0.8336, 0.6653, 1.0], ["Si", 0.8286, 0.1648, 0.9999], ["C", 0.1643, 0.6677, 0.0129], ["C", 0.3309, 0.0012, 0.0144], ["C", 0.1649, 0.1646, 0.012], ["C", 0.3285, 0.4981, 0.0132], ["C", 0.4958, 0.833, 0.0138], ["C", 0.4997, 0.3367, 0.0135], ["C", 0.6665, 0.6676, 0.0126], ["C", 0.8295, 0.9971, 0.0125], ["C", 0.6639, 0.1679, 0.0135], ["C", 0.8319, 0.5009, 0.0145], ["C", 0.9989, 0.8322, 0.0132], ["C", 0.9968, 0.3301, 0.014], ["Si", 0.1665, 0.6672, 0.054], ["Si", 0.3325, 1.0, 0.0545], ["Si", 0.1662, 0.1662, 0.0535], ["Si", 0.332, 0.4992, 0.0539], ["Si", 0.4994, 0.8331, 0.0542], ["Si", 0.5, 0.3341, 0.0542], ["Si", 0.6669, 0.6671, 0.0538], ["Si", 0.8325, 0.9991, 0.0536], ["Si", 0.6665, 0.1672, 0.0541], ["Si", 0.8328, 0.5002, 0.0546], ["Si", 0.9998, 0.833, 0.054], ["Si", 0.9995, 0.3323, 0.0541], ["C", 0.1667, 0.5, 0.0676], ["C", 0.3333, 0.8333, 0.0676], ["C", 0.1667, 1.0, 0.0676], ["C", 0.3333, 0.3333, 0.0676], ["C", 0.5, 0.6667, 0.0676], ["C", 0.5, 0.1667, 0.0676], ["C", 0.6667, 0.5, 0.0676], ["C", 0.8333, 0.8333, 0.0676], ["C", 0.6667, 1.0, 0.0676], ["C", 0.8333, 0.3333, 0.0676], ["C", 0.0, 0.6667, 0.0676], ["C", 0.0, 0.1667, 0.0676], ["Si", 0.1667, 0.5, 0.1083], ["Si", 0.3333, 0.8333, 0.1083], ["Si", 0.1667, 1.0, 0.1083], ["Si", 0.3333, 0.3333, 0.1083], ["Si", 0.5, 0.6667, 0.1083], ["Si", 0.5, 0.1667, 0.1083], ["Si", 0.6667, 0.5, 0.1083], ["Si", 0.8333, 0.8333, 0.1083], ["Si", 0.6667, 1.0, 0.1083], ["Si", 0.8333, 0.3333, 0.1083], ["Si", 0.0, 0.6667, 0.1083], ["Si", 0.0, 0.1667, 0.1083], ["C", 0.1667, 0.6667, 0.1219], ["C", 0.3333, 0.0, 0.1219], ["C", 0.1667, 0.1667, 0.1219], ["C", 0.3333, 0.5, 0.1219], ["C", 0.5, 0.8333, 0.1219], ["C", 0.5, 0.3333, 0.1219], ["C", 0.6667, 0.6667, 0.1219], ["C", 0.8333, 0.0, 0.1219], ["C", 0.6667, 0.1667, 0.1219], ["C", 0.8333, 0.5, 0.1219], ["C", 0.0, 0.8333, 0.1219], ["C", 0.0, 0.3333, 0.1219], ["Si", 0.1667, 0.6667, 0.1625], ["Si", 0.3333, 0.0, 0.1625], ["Si", 0.1667, 0.1667, 0.1625], ["Si", 0.3333, 0.5, 0.1625], ["Si", 0.5, 0.8333, 0.1625], ["Si", 0.5, 0.3333, 0.1625], ["Si", 0.6667, 0.6667, 0.1625], ["Si", 0.8333, 0.0, 0.1625], ["Si", 0.6667, 0.1667, 0.1625], ["Si", 0.8333, 0.5, 0.1625], ["Si", 0.0, 0.8333, 0.1625], ["Si", 0.0, 0.3333, 0.1625], ["C", 1.0, 0.5, 0.1759], ["C", 0.1667, 0.8333, 0.1759], ["C", 0.0, 0.0, 0.1759], ["C", 0.1667, 0.3333, 0.1759], ["C", 0.3333, 0.6667, 0.1759], ["C", 0.3333, 0.1667, 0.1759], ["C", 0.5, 0.5, 0.1759], ["C", 0.6667, 0.8333, 0.1759], ["C", 0.5, 1.0, 0.1759], ["C", 0.6667, 0.3333, 0.1759], ["C", 0.8333, 0.6667, 0.1759], ["C", 0.8333, 0.1667, 0.1759], ["Si", 1.0, 0.5, 0.2167], ["Si", 0.1667, 0.8333, 0.2167], ["Si", 0.0, 0.0, 0.2167], ["Si", 0.1667, 0.3333, 0.2167], ["Si", 0.3333, 0.6667, 0.2167], ["Si", 0.3333, 0.1667, 0.2167], ["Si", 0.5, 0.5, 0.2167], ["Si", 0.6667, 0.8333, 0.2167], ["Si", 0.5, 1.0, 0.2167], ["Si", 0.6667, 0.3333, 0.2167], ["Si", 0.8333, 0.6667, 0.2167], ["Si", 0.8333, 0.1667, 0.2167], ["C", 0.1667, 0.6667, 0.2302], ["C", 0.3333, 0.0, 0.2302], ["C", 0.1667, 0.1667, 0.2302], ["C", 0.3333, 0.5, 0.2302], ["C", 0.5, 0.8333, 0.2302], ["C", 0.5, 0.3333, 0.2302], ["C", 0.6667, 0.6667, 0.2302], ["C", 0.8333, 0.0, 0.2302], ["C", 0.6667, 0.1667, 0.2302], ["C", 0.8333, 0.5, 0.2302], ["C", 0.0, 0.8333, 0.2302], ["C", 0.0, 0.3333, 0.2302], ["H", 0.1667, 0.6667, 0.2533], ["H", 0.3333, 0.0, 0.2533], ["H", 0.1667, 0.1667, 0.2533], ["H", 0.3333, 0.5, 0.2533], ["H", 0.5, 0.8333, 0.2533], ["H", 0.5, 0.3333, 0.2533], ["H", 0.6667, 0.6667, 0.2533], ["H", 0.8333, 0.0, 0.2533], ["H", 0.6667, 0.1667, 0.2533], ["H", 0.8333, 0.5, 0.2533], ["H", 0.0, 0.8333, 0.2533], ["H", 0.0, 0.3333, 0.2533], ["O", 0.9856, 0.973, 0.9638], ["O", 0.9389, 0.3944, 0.9149], ["Ta", 0.4689, 0.8213, 0.7473], ["O", 0.4822, 0.9865, 0.625], ["O", 0.3739, 0.193, 0.9119], ["O", 0.7166, 0.394, 0.8409], ["O", 0.4834, 0.0034, 0.9663], ["O", 0.2896, 0.0474, 0.8576], ["Ta", 0.975, 0.8331, 0.9355], ["O", 0.0587, 0.5526, 0.7362], ["O", 0.3113, 0.6192, 0.8442], ["O", 0.6928, 0.4369, 0.9135], ["O", 0.4674, 0.1346, 0.7212], ["Ta", 0.3062, 0.8416, 0.6465], ["O", 0.0727, 0.1723, 0.9025], ["O", 0.3741, 0.5808, 0.6746], ["O", 0.9296, 0.9148, 0.6784], ["O", 0.7998, 0.0847, 0.913], ["O", 0.6458, 0.5935, 0.7983], ["O", 0.547, 0.7906, 0.9125], ["O", 0.3289, 0.6609, 0.9649], ["O", 0.9198, 0.0538, 0.7274], ["O", 0.6757, 0.3587, 0.9651], ["Ta", 0.3042, 0.9571, 0.7212], ["Sc", 0.7821, 0.1249, 0.7135], ["O", 0.0101, 0.4562, 0.8549], ["O", 0.197, 0.8161, 0.8161], ["O", 0.6662, 0.6479, 0.6769], ["O", 0.9877, 0.6609, 0.9198], ["O", 0.0409, 0.9964, 0.8616], ["Ta", 0.2248, 0.1519, 0.8827], ["O", 0.1815, 0.6799, 0.6688], ["O", 0.8606, 0.3009, 0.7999], ["Sc", 0.6272, 0.9784, 0.9365], ["O", 0.2756, 0.5705, 0.9071], ["O", 0.3553, 0.1659, 0.6252], ["O", 0.8367, 0.5151, 0.6875], ["O", 0.9804, 0.001, 0.6238], ["O", 0.5447, 0.3472, 0.6756], ["Sc", 0.8551, 0.2993, 0.6539], ["O", 0.1695, 0.8405, 0.623], ["O", 0.6297, 0.818, 0.9639], ["O", 0.0893, 0.7941, 0.7069], ["O", 0.8175, 0.1396, 0.8542], ["Ta", 0.8437, 0.3102, 0.8396], ["Ta", 0.2557, 0.6756, 0.8113], ["O", 0.453, 0.988, 0.9145], ["Ta", 0.923, 0.4377, 0.767], ["O", 0.1732, 0.3446, 0.6254], ["O", 0.4645, 0.498, 0.9121], ["O", 0.3643, 0.1776, 0.965], ["O", 0.1445, 0.3197, 0.9637], ["O", 0.6806, 0.3289, 0.6268], ["Sc", 0.4976, 0.1772, 0.6535], ["O", 0.5258, 0.5354, 0.6263], ["O", 0.6362, 0.9883, 0.7426], ["O", 0.8491, 0.6631, 0.9637], ["O", 0.1423, 0.757, 0.874], ["Sc", 0.88, 0.0236, 0.8828], ["O", 0.4163, 0.7512, 0.7882], ["O", 0.1757, 0.036, 0.729], ["O", 0.8603, 0.8478, 0.9093], ["O", 0.3754, 0.8072, 0.7126], ["O", 0.8522, 0.7667, 0.7411], ["Ta", 0.8502, 0.4811, 0.9372], ["O", 0.2997, 0.3246, 0.8636], ["Sc", 0.3981, 0.5347, 0.8728], ["O", 0.0011, 0.4763, 0.626], ["O", 0.9077, 0.7261, 0.8377], ["Sc", 0.1005, 0.5706, 0.8924], ["Sc", 0.1888, 0.4924, 0.6522], ["O", 0.807, 0.3011, 0.738], ["Ta", 0.8405, 0.987, 0.6518], ["O", 0.493, 0.511, 0.9649], ["Sc", 0.5136, 0.3705, 0.9361], ["Ta", 0.5473, 0.6869, 0.6564], ["Ta", 0.6773, 0.62, 0.7573], ["Sc", 0.637, 0.3247, 0.7108], ["O", 0.5521, 0.6897, 0.7474], ["O", 0.6887, 0.2023, 0.6821], ["O", 0.8151, 0.1546, 0.965], ["Ta", 0.4418, 0.6347, 0.9355], ["O", 0.8217, 0.1408, 0.6241], ["O", 0.835, 0.5399, 0.774], ["O", 0.6015, 0.4541, 0.7378], ["O", 0.1095, 0.5277, 0.7904], ["O", 0.343, 0.9791, 0.6748], ["Sc", 0.9802, 0.2409, 0.935], ["Ta", 0.1205, 0.8685, 0.8483], ["O", 0.9801, 0.4836, 0.9673], ["O", 0.8348, 0.6575, 0.6243], ["Ta", 0.3362, 0.0184, 0.9377], ["O", 0.1783, 0.8611, 0.9639], ["O", 0.3439, 0.6879, 0.6253], ["Ta", 0.721, 0.573, 0.8335], ["O", 0.027, 0.422, 0.6819], ["O", 0.1547, 0.9562, 0.9154], ["O", 0.6028, 0.5975, 0.8576], ["Sc", 0.7056, 0.517, 0.653], ["O", 0.6805, 0.8339, 0.623], ["Ta", 0.0296, 0.5929, 0.6987], ["O", 0.8984, 0.149, 0.6748], ["O", 0.3373, 0.903, 0.7574], ["O", 0.6473, 0.8866, 0.6715], ["Ta", 0.9802, 0.9274, 0.7175]]}, "definitions": "The barrier for holes is the channel's valence edge less the insulator's, and that for electrons is the insulator's conduction edge less the channel's. By our own rule, the glass's valence edge passes over one filled level for every 20 anions, which in oxides usually puts it 0.2 to 0.7 eV under the highest, and with nitrogen can put it further. Its conduction edge passes over up to as many empty levels that are spread over fewer than ten atoms.", "run_times": ["r²SCAN and HSE06 on the channel's crystal (8 atoms): 8 s on 16 vCPUs (Intel Xeon).", "melt, quench and vibrations of the glass with PET-MAD, 6 runs (99 atoms): 2,067 to 2,148 s each on 4 vCPUs (AMD EPYC).", "r²SCAN relaxation of the glass in the DFT code, 6 runs (99 atoms): 135 to 538 s each on 16 vCPUs (AMD EPYC, Intel Xeon).", "levels of the glass in the DFT code, once with HSE06 and twice with dielectric-dependent PBE0, 6 runs (99 atoms): 218 to 419 s each on 16 vCPUs (AMD EPYC).", "melt and quench of the insulator on the channel with PET-MAD, 10 runs (273 atoms): 641 to 1,778 s each on 16 vCPUs (AMD EPYC, Intel Xeon).", "r²SCAN relaxation of the stack in the DFT code, 10 runs (369 atoms): 207 to 399 s each on 16 vCPUs (AMD EPYC, Intel Xeon)."]}